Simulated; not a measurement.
{"formula": "V4AuInC2", "space_group": "P-6m2", "property": "Mössbauer parameters", "of": {"nucleus": "197Au"}, "method": {"name": "r²SCAN", "program": "dft", "known_error": "Those of linear gold(I) were 11 to 38% too small, and those of square-planar gold(III) up to 1.9 mm/s off, most of all where the measured one is near zero."}, "notes": ["Spin–orbit coupling is left out, which can move the gradients at and beside Au and In. In our tests it moved some heavy elements' by next to nothing, and Bi's in Bi₂Se₃ by over half.", "The line was fitted to shifts from −1.47 to +2.45 mm/s, so one outside that range may be further off."], "values": {"sites": {"Au": {"isomer_shift_mm_per_s": null, "quadrupole_splitting_mm_per_s": -2.47, "Vzz_1e21_V_per_m2": -23.2, "asymmetry": 0, "Vzz_axis": "along c"}}}, "structure": {"cell": {"a": 2.971, "c": 13.369}, "sites": [["V", "2g", 0, 0, 0.3245], ["V", "2h", "1/3", "2/3", 0.166], ["Au", "1a", 0, 0, 0], ["In", "1d", "1/3", "2/3", 0.5], ["C", "2i", "2/3", "1/3", 0.2448]], "relaxed_in": "r²SCAN", "starting_structure": "a calculated one from the Open Quantum Materials Database"}, "ground_state": {"method": "r²SCAN", "program": "dft", "energy_above_hull_meV_per_atom": 57, "magnetic_order": "none"}, "notes_on_the_results": {"notes": ["The parameters are for atoms at rest. Velocities are for the γ ray of 77.3 keV. The splitting has the sign of eQVzz, for the ground level's tabulated quadrupole moment Q of +547 mb (Stone, IAEA, INDC(NDS)-0833, 2021).", "At Au the isomer shift comes out as +3.01 mm/s.", "By Löwdin's projections in the DFT code, Au's d orbitals hold 9.60 electrons, and dxy + dx²−y² − (dxz + dyz)/2 − dz² is +0.07, with z along the axis of Vzz. These counts move charge from anions to cations, so they compare only between sites with like neighbours, and to about 0.03 electron. A positive imbalance makes Vzz more positive, but uneven p orbitals, which aren't counted, often outweigh it.", "The isomer shift is against a source in Pt, from the density at the nucleus by a straight line that is fitted to the measured shifts of 12 sites. It misses those by nearly a fifth of their range, so the shift isn't given as a value."]}, "run_times": {"this_property": ["r²SCAN single point with electric field gradients (8 atoms, 4,374 k-points): 72 s on 4 vCPUs (Intel Xeon).", "r²SCAN single point with electric field gradients on a coarser k-mesh as a check (8 atoms, 2,205 k-points): 16 s on 4 vCPUs (Intel Xeon).", "r²SCAN single point (8 atoms, 1,156 k-points): 39 s on 4 vCPUs (Intel Xeon).", "Together these used 8.5 vCPU-minutes."]}}